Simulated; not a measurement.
{"material": "amorphous Ge₄₀S₆₀", "family": "infrared chalcogenide glasses", "design": {"base": "S", "second": "Ge", "second_percent": 40, "third": null, "third_percent": 0, "fourth": null, "fourth_percent": 0}, "nominal_atomic_percent": {"Ge": 40.0, "S": 60.0}, "method": "One cell of this glass, which learned potentials quenched from the melt and DFT then relaxed. One cell's values scatter about the glass's. The melts were cooled under a load, which was chosen to bring six trial glasses near their measured densities. So fast a quench leaves more disorder than a real glass has, and the composition may really crystallise or unmix. VASP then calculated the cells in r²SCAN+rVV10 at one k-point, without spin. A cell counts as relaxed if no force is over 0.15 eV/Å. A learned potential proposes how the ions follow a strain or a field, and directions in which it slides are pinned. That can leave one cell's modulus a fifth too high. The moduli are Voigt's averages, an upper bound. Neighbours are counted within 0.4 Å of the sum of their covalent radii but not across four-membered rings, and their means are over the atoms. The mean bond length averages each kind of bond's median. The formation energy is from the elements' crystals and molecules, whose runs had their own cutoff and k-meshes, with no correction. The electrons' responses are plain r²SCAN's. The spectrum is of independent electrons on a finer mesh, with the empty bands raised by HSE06's shift. Tauc's line is fitted where α is 100,000 to 400,000 per cm. The index is at 1550 nm, from that spectrum alone. The index leaves out the defects' absorption, below the Tauc gap or under 0.25 eV in r²SCAN. A nearly gapless cell's index can be a fifth from the others'.", "check_against_measurements": {"summary": "Against measurements on chalcogenide films and glasses, this method's mean error, and its root-mean-square error in a change, were: density 3% low and 4% (32 cases, and 1 with no value); Young's modulus 14% low and 20% (32 cases); index 7% high and 11% (18 cases); dielectric constant κ 4% high and 24% (8 cases, and 2 with no value); Tauc gap 22% low and 29% (27 cases). Over amorphous materials of all sorts, they were 1% high and 2% for 50 bond lengths, and 1% high and 13% for 53 coordination numbers. Between like materials the Tauc gap did no better than predicting no change. There were too few cases to judge dielectric constant κ. No formation energy or thermal conductivity was compared.", "properties": {"density": {"bar": "met", "least_change_taken_as_resolved": "10%"}, "Young's modulus": {"bar": "missed, with an error in a change of 20%, against a bar of 13% and 44% for predicting no change", "least_change_taken_as_resolved": "22%"}, "refractive index": {"bar": "missed, with an error in a change of 11%, against a bar of 3.5% and 22% for predicting no change", "least_change_taken_as_resolved": "13%"}, "mean bond length": {"bar": "missed, with an error in a change of 2.7% among films, against a bar of 2% and 22% for predicting no change", "least_change_taken_as_resolved": "4%"}, "mean coordination number": {"bar": "missed, with an error in a change of 13% (15% among films), against a bar of 10% and 69% for predicting no change", "least_change_taken_as_resolved": "17%"}}, "failed": {"Tauc gap, between like materials": "an error in a change of 29%, against a bar of 9% and 24% for predicting no change"}}, "atoms_in_the_cell": {"Ge": 40, "S": 60}, "density_g_per_cm3": 3.151, "youngs_modulus_gpa": 23.199, "mean_coordination": 2.76, "mean_bond_length_angstrom": 2.266, "formation_energy_ev_per_atom": -0.247, "static_dielectric_constant": 10.721, "refractive_index": 2.409, "tauc_gap_ev": 1.908, "bulk_modulus_gpa": 16.349, "shear_modulus_gpa": 9.18, "electronic_dielectric_constant": 5.761, "hse06_gap_between_levels_at_gamma_ev": 1.805, "failures": [], "structure_from_the_learned_potential": {"cubic_cell_side_angstrom": 13.589, "positions_angstrom": {"Ge": [[9.955, 4.931, 8.391], [2.809, 3.362, 5.615], [7.693, 7.46, 3.722], [4.374, 6.275, 10.851], [2.946, 10.639, 0.503], [6.748, 12.232, 3.853], [12.865, 6.494, 3.258], [10.602, 13.144, 5.058], [0.111, 1.368, 2.209], [0.527, 11.403, 11.682], [9.225, 4.654, 0.364], [6.739, 13.414, 12.521], [11.216, 7.824, 1.78], [8.279, 10.971, 11.089], [5.988, 12.18, 8.35], [5.02, 8.952, 6.49], [8.345, 7.281, 7.759], [7.176, 4.34, 3.303], [9.356, 7.09, 0.301], [8.669, 0.107, 1.321], [1.973, 12.963, 8.549], [1.378, 8.762, 2.756], [0.627, 9.209, 6.629], [4.331, 2.705, 3.751], [2.998, 3.776, 10.783], [9.739, 10.808, 3.411], [3.872, 0.137, 5.956], [8.72, 0.979, 10.403], [11.618, 2.8, 0.12], [3.73, 10.755, 10.546], [4.932, 9.243, 2.65], [5.124, 7.712, 0.388], [11.549, 8.858, 12.073], [0.507, 2.776, 4.83], [4.984, 5.271, 1.372], [11.15, 9.089, 8.776], [2.13, 5.859, 8.226], [0.992, 1.362, 12.524], [12.363, 7.03, 9.499], [10.97, 2.128, 6.384]], "S": [[11.659, 11.936, 3.512], [10.216, 6.459, 6.795], [3.015, 1.745, 11.584], [0.191, 0.603, 4.309], [10.011, 8.635, 3.653], [4.286, 12.958, 9.567], [8.85, 11.681, 5.329], [6.528, 7.114, 6.546], [7.512, 7.904, 1.205], [12.612, 3.605, 6.309], [11.671, 4.929, 9.779], [13.284, 7.534, 11.468], [13.549, 3.36, 12.735], [1.436, 10.86, 9.512], [2.864, 5.435, 12.29], [9.584, 7.817, 11.805], [8.969, 5.369, 3.861], [13.383, 0.045, 11.247], [9.354, 2.898, 7.711], [6.062, 13.296, 6.402], [13.364, 8.705, 4.313], [11.842, 0.811, 1.082], [2.824, 12.095, 12.412], [0.936, 6.92, 1.645], [8.254, 11.344, 1.863], [11.515, 0.038, 7.025], [2.639, 11.997, 6.469], [8.092, 12.535, 9.133], [6.57, 1.497, 11.113], [8.132, 5.728, 9.363], [3.824, 3.366, 1.642], [0.167, 6.902, 7.649], [9.816, 3.117, 12.396], [6.526, 2.505, 4.31], [10.931, 4.166, 1.738], [11.475, 10.495, 10.538], [1.158, 10.769, 1.806], [0.323, 3.54, 2.734], [6.139, 11.35, 12.03], [12.043, 9.987, 6.979], [4.951, 4.342, 9.873], [10.058, 1.605, 4.402], [9.046, 13.041, 12.464], [4.667, 11.266, 1.746], [3.467, 1.963, 7.213], [11.792, 9.662, 0.532], [1.738, 0.606, 0.938], [3.265, 7.473, 9.287], [5.47, 5.802, 3.538], [7.117, 3.937, 1.024], [6.383, 0.455, 0.997], [3.093, 5.493, 6.233], [3.222, 8.577, 3.96], [6.279, 9.956, 4.422], [1.372, 4.061, 9.265], [6.017, 7.341, 11.838], [3.087, 8.628, 13.188], [5.924, 9.983, 8.375], [8.936, 9.301, 8.473], [3.775, 0.518, 3.762]]}}, "structure_relaxed_by_dft": {"cubic_cell_side_angstrom": 13.653, "positions_angstrom": {"Ge": [[9.968, 4.947, 8.356], [2.809, 3.298, 5.614], [7.241, 7.625, 3.318], [4.378, 6.33, 10.65], [3.015, 10.794, 0.603], [6.827, 12.59, 4.386], [12.905, 6.611, 3.29], [10.697, 13.186, 5.101], [0.096, 1.387, 2.2], [0.547, 11.538, 11.8], [9.279, 4.628, 0.48], [6.797, 13.44, 12.65], [11.122, 7.859, 1.811], [8.307, 10.908, 11.314], [6.101, 12.198, 8.598], [4.966, 9.12, 6.626], [8.337, 7.29, 7.644], [7.201, 4.424, 3.299], [9.26, 7.091, 0.295], [8.596, 0.006, 1.519], [2.045, 12.995, 8.727], [1.392, 8.884, 2.806], [0.59, 9.206, 6.56], [4.417, 2.638, 3.838], [2.968, 3.836, 10.757], [9.704, 10.873, 3.436], [3.993, 0.129, 6.162], [8.918, 0.904, 10.641], [11.744, 2.922, 0.122], [3.784, 10.812, 10.743], [5.009, 9.41, 2.903], [5.159, 7.397, 0.038], [11.584, 8.776, 12.082], [0.524, 2.728, 4.844], [5.319, 4.649, 0.776], [11.166, 9.096, 8.773], [2.055, 5.859, 8.119], [1.011, 1.411, 12.582], [12.417, 7.048, 9.453], [11.052, 2.119, 6.431]], "S": [[11.642, 12.011, 3.464], [10.22, 6.42, 6.711], [3.049, 1.841, 11.674], [0.24, 0.562, 4.283], [9.872, 8.704, 3.641], [4.394, 13.045, 9.767], [8.991, 11.724, 5.466], [6.514, 7.268, 6.43], [7.389, 8.19, 0.859], [12.691, 3.604, 6.312], [11.699, 4.955, 9.738], [13.395, 7.569, 11.403], [0.054, 3.432, 12.836], [1.466, 10.912, 9.647], [2.843, 5.593, 12.15], [9.742, 7.534, 11.803], [8.868, 5.738, 3.66], [13.456, 0.123, 11.292], [9.443, 2.854, 7.784], [6.227, 13.499, 6.721], [13.333, 8.858, 4.275], [11.836, 0.927, 1.108], [2.839, 12.231, 12.518], [0.96, 6.994, 1.735], [8.193, 11.36, 1.935], [11.674, 0.038, 7.038], [2.826, 12.013, 6.679], [8.22, 12.473, 9.357], [6.742, 1.492, 11.25], [8.107, 5.727, 9.261], [3.988, 2.988, 1.7], [0.085, 6.883, 7.548], [9.976, 3.246, 12.444], [6.519, 2.83, 4.677], [11.144, 4.368, 1.709], [11.455, 10.455, 10.579], [1.088, 10.826, 1.735], [0.411, 3.54, 2.756], [6.146, 11.369, 12.201], [12.079, 10.022, 7.002], [4.922, 4.323, 9.799], [10.109, 1.585, 4.462], [9.095, 13.022, 12.647], [4.62, 11.454, 1.914], [3.468, 1.986, 7.309], [11.762, 9.629, 0.461], [1.67, 0.539, 0.911], [3.218, 7.494, 9.095], [5.455, 5.777, 2.926], [7.585, 3.369, 1.312], [6.33, 0.409, 1.023], [3.036, 5.464, 6.142], [3.12, 8.851, 4.164], [6.071, 10.444, 4.814], [1.339, 4.063, 9.215], [6.001, 7.518, 11.467], [3.254, 8.826, 13.32], [5.943, 10.01, 8.569], [8.95, 9.268, 8.482], [4.025, 0.402, 3.961]]}}, "run_times": ["melt and quench on a learned NEP in LAMMPS, and an anneal on PET-MAD-S 1.6, 6 runs (100 atoms): 980 to 1,193 s each on 4 vCPUs (AMD EPYC).", "r²SCAN+rVV10 relaxation in VASP, 6 runs (100 atoms): 338 to 1,505 s each on 16 vCPUs (AMD EPYC, Intel Xeon).", "r²SCAN response to a field in VASP, 4 runs (100 atoms): 1,315 to 2,049 s each on 16 vCPUs (AMD EPYC, Intel Xeon).", "r²SCAN+rVV10 force constants in VASP, 4 runs (100 atoms): 537 to 907 s each on 16 vCPUs (AMD EPYC, Intel Xeon).", "r²SCAN+rVV10 elastic constants in VASP, 5 runs (100 atoms): 734 to 1,054 s each on 16 vCPUs (AMD EPYC, Intel Xeon).", "HSE06 levels in VASP, 4 runs (100 atoms): 111 to 272 s each on 16 vCPUs (AMD EPYC).", "r²SCAN optical spectrum in VASP, 4 runs (100 atoms): 460 to 781 s each on 16 vCPUs (AMD EPYC, Intel Xeon).", "r²SCAN+rVV10 elastic constants in VASP, with no result: 1,300 s on 16 vCPUs (AMD EPYC)."]}